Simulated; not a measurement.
{"material": "amorphous Zr₀.₆Mg₀.₄O₁.₆ on GaN", "family": "amorphous insulators on GaN and silicon carbide", "design": {"channel": "GaN", "host": "Zr", "guest": "Mg", "share": 0.4, "nitrogen": 0}, "what": "one cell of amorphous Zr₀.₆Mg₀.₄O₁.₆", "formula": "Mg16Zr24O64", "method": "Quenched from the melt with the learned potential PET-MAD, which also gave the vibrations, and relaxed with its cell in r²SCAN (our DFT code). The gap with vibrations is from one snapshot, so its difference from the gap at rest is noisy. A gap is at Γ. It passes over one filled level for every 20 anions, and up to as many empty ones that are spread over fewer than ten atoms. The optical permittivity is from r²SCAN in VASP.", "check_against_measurements": {"summary": "Barriers for holes were compared with 18 photoemission values from three groups, mostly of simple oxides on GaN. A change of insulator within one group's values was 0.63 eV off, against 1.03 eV for predicting no change, but among the metal oxides alone it was hardly better than predicting no change. Barriers for electrons failed the same check (1.6 eV off, no better than no change), and oxynitrides, the interface's own dipole and the other properties are unchecked.", "properties": {"barrier for holes": {"bar": "missed, with an error in a change of 0.63 eV, where 0.5 was allowed and predicting no change gives 1.03", "least_change_taken_as_resolved": "0.65 eV"}}, "failed": {"barrier for electrons": "an error in a change of 1.63 eV, against a bar of 0.50 and 1.60 for predicting no change"}}, "known_limit": "Against 12 measured cases on GaN and SiC, ten of this method's conduction edges were within about 0.8 eV, as often high as low. MgO's was about 3 eV too low, and that of an oxide of Al and Ti 1.5 eV too high. So a change in the barrier for electrons between insulators was no better than predicting none.", "caveats": ["By our own rule, a cell is partly crystallised if its cations' strongest Bragg peak is over half a perfect crystal's. Glassy ones have 0.15 to 0.4 of it, and some lie between.", "The hybrid's gaps of these glasses can miss those of real films by about 2 eV either way. Silica's is 9.9 eV against a measured 8.9 (Afanas'ev and Stesmans, 2000), and MgO's barriers on GaN are 2.3 eV for holes and 0.1 for electrons, against a measured 1.2 and 2.8 (Supardan and colleagues, 2019)."], "quench_ps": 14.1, "partly_crystallised": false, "density_g_cm3": 4.467, "optical_permittivity_zz": 3.823, "gap_ev": {"r2scan": 4.603, "hse06": 5.535, "dielectric_dependent_pbe0": 6.404, "dielectric_dependent_pbe0_with_vibrations": 6.143}, "cations": {"Mg": {"anions_around": 5.062, "median_bond_angstrom": 2.046}, "Zr": {"anions_around": 6.375, "median_bond_angstrom": 2.132}}, "largest_force_left_ev_angstrom": 0.028, "structure_from_learned_potential": {"lattice_angstrom": [[11.027, 0.0, 0.0], [0.0, 11.027, 0.0], [0.0, 0.0, 11.027]], "sites_fractional": [["O", 0.7764, 0.6756, 0.0115], ["O", 0.4571, 0.2441, 0.7668], ["Zr", 0.9609, 0.4733, 0.8933], ["O", 0.4088, 0.7897, 0.9671], ["Mg", 0.2376, 0.8991, 0.6135], ["Zr", 0.5508, 0.3739, 0.5495], ["O", 0.8764, 0.4406, 0.0588], ["O", 0.8941, 0.3258, 0.5779], ["Zr", 0.7953, 0.5883, 0.1661], ["O", 0.3184, 0.12, 0.3151], ["O", 0.9757, 0.8211, 0.4563], ["Zr", 0.4112, 0.9192, 0.8131], ["Zr", 0.4825, 0.118, 0.2269], ["O", 0.59, 0.1308, 0.0766], ["O", 0.1269, 0.0791, 0.4486], ["Zr", 0.7829, 0.1963, 0.6738], ["Mg", 0.0585, 0.6895, 0.3505], ["O", 0.3973, 0.2525, 0.5072], ["Zr", 0.0205, 0.7018, 0.6294], ["O", 0.3014, 0.7778, 0.7235], ["Zr", 0.1874, 0.2497, 0.9935], ["Zr", 0.5014, 0.8718, 0.4816], ["Mg", 0.8448, 0.7231, 0.8451], ["Mg", 0.2158, 0.9919, 0.0548], ["O", 0.1719, 0.2405, 0.805], ["Zr", 0.8264, 0.4878, 0.627], ["O", 0.5408, 0.7858, 0.7756], ["O", 0.9874, 0.1208, 0.6734], ["Zr", 0.698, 0.0138, 0.9651], ["O", 0.678, 0.5181, 0.5235], ["O", 0.5218, 0.0363, 0.8884], ["Zr", 0.1942, 0.735, 0.8794], ["O", 0.6414, 0.2031, 0.2897], ["Mg", 0.4583, 0.134, 0.6313], ["O", 0.8883, 0.2847, 0.2363], ["O", 0.4522, 0.2967, 0.1755], ["Zr", 0.7192, 0.2735, 0.1383], ["Mg", 0.661, 0.4457, 0.8544], ["O", 0.4332, 0.4608, 0.6561], ["O", 0.9296, 0.5857, 0.4927], ["O", 0.2207, 0.9197, 0.8932], ["Mg", 0.3109, 0.6952, 0.4317], ["Mg", 0.7064, 0.0918, 0.4169], ["O", 0.9279, 0.3209, 0.8275], ["Mg", 0.5779, 0.6311, 0.4342], ["O", 0.5692, 0.9809, 0.343], ["O", 0.7896, 0.0191, 0.5802], ["Mg", 0.6948, 0.868, 0.6774], ["O", 0.4665, 0.7443, 0.3242], ["O", 0.8076, 0.543, 0.8134], ["O", 0.6313, 0.1965, 0.5532], ["O", 0.2151, 0.7599, 0.2882], ["Zr", 0.5971, 0.734, 0.9583], ["Zr", 0.2253, 0.9534, 0.3156], ["O", 0.0911, 0.9768, 0.1927], ["O", 0.3368, 0.3565, 0.944], ["O", 0.3462, 0.9301, 0.1755], ["O", 0.0192, 0.5112, 0.6918], ["O", 0.7354, 0.6973, 0.3013], ["Zr", 0.9612, 0.1094, 0.1998], ["O", 0.5458, 0.5755, 0.8661], ["O", 0.7438, 0.1269, 0.8289], ["O", 0.1115, 0.4289, 0.0217], ["Zr", 0.1221, 0.0586, 0.7892], ["Mg", 0.2725, 0.5129, 0.0036], ["O", 0.3274, 0.1345, 0.0301], ["O", 0.1572, 0.6432, 0.5063], ["O", 0.843, 0.734, 0.6594], ["O", 0.739, 0.8645, 0.8602], ["O", 0.2925, 0.0394, 0.7058], ["Zr", 0.3585, 0.7345, 0.1509], ["O", 0.6253, 0.3362, 0.9844], ["Mg", 0.8148, 0.7262, 0.4616], ["Mg", 0.0871, 0.4743, 0.5115], ["O", 0.0839, 0.0926, 0.9639], ["Mg", 0.6141, 0.8125, 0.2376], ["O", 0.0716, 0.8957, 0.6647], ["Mg", 0.0393, 0.2989, 0.6878], ["O", 0.6812, 0.4485, 0.2043], ["O", 0.8225, 0.1063, 0.0838], ["O", 0.3127, 0.8849, 0.4653], ["Zr", 0.229, 0.2449, 0.4354], ["O", 0.0216, 0.6966, 0.8365], ["O", 0.5431, 0.65, 0.1225], ["Zr", 0.0239, 0.4023, 0.1958], ["O", 0.1311, 0.3862, 0.3538], ["O", 0.6299, 0.8807, 0.0783], ["O", 0.9705, 0.5791, 0.236], ["O", 0.4466, 0.6899, 0.5501], ["Zr", 0.4294, 0.6305, 0.7292], ["O", 0.6878, 0.3653, 0.6975], ["O", 0.2768, 0.5736, 0.8318], ["Mg", 0.3107, 0.3512, 0.7392], ["O", 0.2047, 0.6901, 0.0483], ["O", 0.4897, 0.4733, 0.3905], ["Zr", 0.9645, 0.9978, 0.5204], ["O", 0.5094, 0.9657, 0.6363], ["O", 0.1038, 0.2308, 0.1629], ["O", 0.6594, 0.794, 0.5095], ["Zr", 0.4923, 0.4667, 0.2129], ["O", 0.3356, 0.5444, 0.1678], ["O", 0.8831, 0.0575, 0.3584], ["Zr", 0.4762, 0.2271, 0.9442], ["O", 0.1806, 0.3361, 0.5867]]}, "structure_after_r2scan": {"lattice_angstrom": [[10.934, -0.172, -0.016], [-0.172, 11.071, 0.075], [-0.016, 0.075, 11.065]], "sites_fractional": [["O", 0.7738, 0.6767, 0.0119], ["O", 0.4613, 0.2449, 0.7677], ["Zr", 0.9645, 0.4763, 0.891], ["O", 0.4054, 0.7897, 0.9699], ["Mg", 0.2389, 0.9026, 0.6132], ["Zr", 0.5521, 0.3743, 0.553], ["O", 0.8797, 0.4478, 0.0582], ["O", 0.8966, 0.3307, 0.5776], ["Zr", 0.7986, 0.5893, 0.166], ["O", 0.3231, 0.1239, 0.3194], ["O", 0.9764, 0.8237, 0.4564], ["Zr", 0.4108, 0.9181, 0.8139], ["Zr", 0.4829, 0.1107, 0.2252], ["O", 0.589, 0.1292, 0.0743], ["O", 0.1277, 0.0796, 0.4471], ["Zr", 0.7845, 0.197, 0.6711], ["Mg", 0.0533, 0.6897, 0.354], ["O", 0.3883, 0.2544, 0.5256], ["Zr", 0.0235, 0.7029, 0.63], ["O", 0.2965, 0.7781, 0.7233], ["Zr", 0.1882, 0.2518, 0.9894], ["Zr", 0.5018, 0.87, 0.4826], ["Mg", 0.8441, 0.7223, 0.8458], ["Mg", 0.2128, 0.9932, 0.0542], ["O", 0.1792, 0.2391, 0.8002], ["Zr", 0.8273, 0.4897, 0.6303], ["O", 0.5373, 0.7854, 0.7779], ["O", 0.9879, 0.1213, 0.6714], ["Zr", 0.6985, 0.015, 0.9642], ["O", 0.6772, 0.5243, 0.5289], ["O", 0.5219, 0.0362, 0.8871], ["Zr", 0.1953, 0.7354, 0.8855], ["O", 0.643, 0.1972, 0.2893], ["Mg", 0.4647, 0.1303, 0.6357], ["O", 0.8889, 0.2853, 0.2319], ["O", 0.4648, 0.2946, 0.1742], ["Zr", 0.7159, 0.2748, 0.1389], ["Mg", 0.6564, 0.4466, 0.851], ["O", 0.4346, 0.4624, 0.6563], ["O", 0.9282, 0.5876, 0.492], ["O", 0.2207, 0.9199, 0.8948], ["Mg", 0.3071, 0.6966, 0.4315], ["Mg", 0.7069, 0.0919, 0.4174], ["O", 0.9325, 0.3224, 0.828], ["Mg", 0.5728, 0.6301, 0.4369], ["O", 0.5697, 0.9773, 0.3421], ["O", 0.787, 0.0199, 0.5796], ["Mg", 0.6937, 0.8692, 0.6786], ["O", 0.4654, 0.7424, 0.3246], ["O", 0.8079, 0.5416, 0.8147], ["O", 0.6303, 0.1973, 0.5515], ["O", 0.212, 0.7625, 0.2886], ["Zr", 0.5952, 0.7337, 0.9598], ["Zr", 0.2245, 0.9544, 0.3154], ["O", 0.0899, 0.9803, 0.1936], ["O", 0.3431, 0.3578, 0.9579], ["O", 0.3481, 0.9342, 0.1784], ["O", 0.0199, 0.5151, 0.6921], ["O", 0.7376, 0.6965, 0.3003], ["Zr", 0.9598, 0.1116, 0.1993], ["O", 0.5447, 0.576, 0.8661], ["O", 0.7472, 0.1251, 0.8251], ["O", 0.1132, 0.4288, 0.0164], ["Zr", 0.1231, 0.0579, 0.7881], ["Mg", 0.2771, 0.5121, 0.0055], ["O", 0.3247, 0.1348, 0.0295], ["O", 0.1547, 0.6431, 0.5069], ["O", 0.8444, 0.7297, 0.6595], ["O", 0.7401, 0.8649, 0.8602], ["O", 0.2962, 0.04, 0.707], ["Zr", 0.3553, 0.7336, 0.1538], ["O", 0.6304, 0.335, 0.9809], ["Mg", 0.8126, 0.7231, 0.4641], ["Mg", 0.0786, 0.4718, 0.5067], ["O", 0.0828, 0.0906, 0.9602], ["Mg", 0.6177, 0.8126, 0.2395], ["O", 0.071, 0.8984, 0.6639], ["Mg", 0.0407, 0.299, 0.6896], ["O", 0.6815, 0.4489, 0.203], ["O", 0.8215, 0.1061, 0.0834], ["O", 0.3121, 0.8855, 0.4647], ["Zr", 0.2265, 0.2459, 0.4308], ["O", 0.0222, 0.6948, 0.8381], ["O", 0.5374, 0.6486, 0.1222], ["Zr", 0.0266, 0.4049, 0.1901], ["O", 0.129, 0.3857, 0.3509], ["O", 0.6309, 0.8795, 0.0787], ["O", 0.9732, 0.5779, 0.2373], ["O", 0.4424, 0.6898, 0.5508], ["Zr", 0.4246, 0.6292, 0.7309], ["O", 0.6895, 0.3638, 0.6972], ["O", 0.2761, 0.5784, 0.8389], ["Mg", 0.3145, 0.3283, 0.7024], ["O", 0.2011, 0.687, 0.0541], ["O", 0.4927, 0.4674, 0.391], ["Zr", 0.9633, 0.9981, 0.5212], ["O", 0.5112, 0.9627, 0.6362], ["O", 0.1049, 0.2338, 0.1593], ["O", 0.6599, 0.7941, 0.5096], ["Zr", 0.4909, 0.466, 0.2134], ["O", 0.331, 0.5421, 0.1746], ["O", 0.8839, 0.0596, 0.3594], ["Zr", 0.4758, 0.2286, 0.9456], ["O", 0.1739, 0.3367, 0.579]]}, "run_times": ["r²SCAN and HSE06 on the channel's crystal in our DFT code (4 atoms): 11 s on 16 vCPUs (Intel Xeon).", "melt, quench and vibrations of the glass with PET-MAD, 6 runs (104 atoms): 2,075 to 2,590 s each on 4 vCPUs (AMD EPYC).", "r²SCAN relaxation of the glass in our DFT code, 6 runs (104 atoms): 105 to 315 s each on 16 vCPUs (AMD EPYC, Intel Xeon).", "levels of the glass in our DFT code, once with HSE06 and twice with dielectric-dependent PBE0, 6 runs (104 atoms): 206 to 474 s each on 16 vCPUs (AMD EPYC, Intel Xeon).", "melt and quench of the insulator on the channel with PET-MAD, 10 runs (294 atoms): 621 to 2,118 s each on 16 vCPUs (AMD EPYC, Intel Xeon).", "r²SCAN relaxation of the stack in our DFT code, 10 runs (384 atoms): 362 to 664 s each on 16 vCPUs (AMD EPYC, Intel Xeon)."]}